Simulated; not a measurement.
{"formula": "CdZnSi2P4", "space_group": "I-4", "property": "Seebeck coefficient against doping and temperature", "of": {"carriers": "holes"}, "method": {"name": "Boltzmann equation at a constant relaxation time, on r²SCAN's bands with spin–orbit coupling", "program": "The DFT code and BoltzTraP2 26.3.1"}, "notes": ["BoltzTraP2 interpolated the bands from 402 k-points that symmetry leaves distinct, and misses further points near the edges by about 1 meV.", "Each mass is that of one parabolic band with as many holes and the same conductivity or Seebeck coefficient.", "The values without an axis are for grains of all orientations side by side.", "While one sign of carrier conducts, the coefficient depends on how the relaxation time changes with energy, and not on its length. The second set of values has scattering in proportion to the density of states, which in doped crystals missed measurements by more, nearly always falling short, and sometimes had the wrong sign.", "Doping only moves the Fermi level in the static crystal's bands, which is crude at 10²¹ per cm³. Phonon drag and polarons are left out, and whether the crystal can be so doped or so heated isn't calculated.", "The remaining notes are on the crystal's structure and ground state.", "The gap in r²SCAN is typically 20 to 30% too narrow, by our tests."], "caution": "Some of these results are doubtful; see the notes after them.", "structure": {"cell": {"a": 5.527, "c": 10.512}, "sites": [["Cd", "2a", 0, 0, 0], ["Zn", "2c", 0, 0.5, 0.25], ["Si", "2b", 0, 0, 0.5], ["Si", "2d", 0, 0.5, 0.75], ["P", "8g", 0.2183, 0.2385, 0.6304]], "relaxed_in": "r²SCAN", "starting_structure": "a calculated one from the Open Quantum Materials Database"}, "values": {"net_doping_per_cm3": [1e+18, 1e+19, 1e+20, 1e+21], "seebeck_coefficient_microvolt_per_K": {"300 K": [532, 342, 183, 73], "600 K": [676, 479, 289, 132], "900 K": [744, 546, 351, 172]}, "seebeck_coefficient_with_scattering_by_density_of_states_microvolt_per_K": {"300 K": [380, 198, 84, 18], "600 K": [540, 345, 170, 48], "900 K": [628, 431, 241, 87]}, "seebeck_coefficient_by_axis_microvolt_per_K": {"a": {"300 K": [537, 345, 182, 74], "600 K": [677, 479, 290, 133], "900 K": [746, 548, 353, 174]}, "c": {"300 K": [523, 337, 185, 72], "600 K": [674, 477, 288, 129], "900 K": [742, 544, 348, 168]}}, "conductivity_over_relaxation_time_1e18_per_ohm_m_s": {"300 K": [0.049, 0.48, 4.7, 40], "600 K": [0.042, 0.42, 4.1, 35], "900 K": [0.035, 0.34, 3.4, 30]}, "conductivity_over_relaxation_time_by_axis_1e18_per_ohm_m_s": {"a": {"300 K": [0.046, 0.46, 4.5, 38], "600 K": [0.04, 0.4, 3.9, 33], "900 K": [0.033, 0.33, 3.2, 29]}, "c": {"300 K": [0.055, 0.54, 5.1, 44], "600 K": [0.046, 0.46, 4.5, 38], "900 K": [0.038, 0.38, 3.7, 32]}}, "undoped_seebeck_coefficient_microvolt_per_K": {"900 K": -282}, "undoped_seebeck_coefficient_with_scattering_by_density_of_states_microvolt_per_K": {"900 K": -727}, "undoped_seebeck_coefficient_by_axis_microvolt_per_K": {"a": {"900 K": -340}, "c": {"900 K": -154}}, "undoped_conductivity_over_relaxation_time_1e18_per_ohm_m_s": {"900 K": 0.00025}, "undoped_conductivity_over_relaxation_time_by_axis_1e18_per_ohm_m_s": {"a": {"900 K": 0.00026}, "c": {"900 K": 0.00023}}, "undoped_carriers_of_each_sign_per_cm3": {"900 K": 2600000000000000.0}, "fermi_level_below_the_valence_band_top_eV": {"300 K": [-0.07, -0.01, 0.07, 0.2], "600 K": [-0.24, -0.12, 0.01, 0.17], "900 K": [-0.44, -0.26, -0.08, 0.13]}, "conductivity_mass_in_electron_masses": {"300 K": [0.58, 0.58, 0.6, 0.71], "600 K": [0.67, 0.67, 0.69, 0.8], "900 K": [0.82, 0.82, 0.83, 0.95]}, "seebeck_mass_in_electron_masses": {"300 K": [1.3, 1.4, 1.8, 2.5], "600 K": [2.1, 2.1, 2.2, 2.5], "900 K": [2.3, 2.3, 2.4, 2.5]}, "highest_power_factor_over_relaxation_time_1e10_W_per_m_K2_s": {"300 K": 22, "600 K": 61, "900 K": 88}, "doping_at_that_power_factor_per_cm3": {"300 K": 7e+20, "600 K": 9e+20, "900 K": 1e+21}, "seebeck_coefficient_at_that_power_factor_microvolt_per_K": {"300 K": 88, "600 K": 136, "900 K": 172}, "with_a_coefficient_of_at_least_100_microvolt_per_K": {"highest_power_factor_over_relaxation_time_1e10_W_per_m_K2_s": {"300 K": 21}, "doping_at_that_power_factor_per_cm3": {"300 K": 5e+20}, "seebeck_coefficient_at_that_power_factor_microvolt_per_K": {"300 K": 101}}, "gap_of_these_bands_eV": 1.71}, "ground_state": {"method": "r²SCAN", "program": "dft", "energy_above_hull_meV_per_atom": 14, "magnetic_order": "none"}, "notes_on_the_results": {"notes": ["The bands have a gap of 1.71 eV, against a gap of 1.71 eV without spin–orbit coupling.", "Within 0.3 eV of their top, the valence bands have maxima at Γ (one valley), at Γ (one valley, 0.08 eV lower) and at Γ (one valley, 0.14 eV lower).", "The undoped values hang on the gap, and the coefficient above all on the assumption that electrons and holes have the same relaxation time. At 900 K they hold only for a perfect crystal, since a real one's defects can outnumber so few carriers. At 900 K the coefficient can be tens of μV/K off, since the sums count no state over 18 kT from the Fermi level. At 300 and 600 K the gap is too wide for the sums to give them.", "The highest power factor is sought among the dopings of 10¹⁷ to 10²¹ per cm³ that give the coefficient the carriers' own sign, and leave the Fermi level within 0.5 eV of the gap. At 900 K it is still rising at one of those limits. At 300 K its coefficient is under 100 μV/K in size, so the carriers' own conduction of heat would leave a poor thermoelectric."], "on_the_method": {"known_error": "In our only tests with gaps over 1 eV in r²SCAN, on three oxides and TiCoSb, whose gaps reach 2.2 eV, it fell short of all 14 measured coefficients, typically by a third."}}, "run_times": {"this_property": ["r²SCAN+SOC single point with band energies, 3 runs (8 atoms, 4×4×4 k-mesh): from 11 s (bands at 39 k-points) to 44 s (bands at 260 k-points) on 16 vCPUs (AMD EPYC), summing to 81 s.", "BoltzTraP2, band interpolation and Boltzmann transport (8 atoms, 16 bands, 402 irreducible k-points): 7 s on 4 vCPUs (Intel Xeon).", "BoltzTraP2, band interpolation and search for valleys (8 atoms, 16 bands, 402 irreducible k-points): 4 s on 4 vCPUs (Intel Xeon).", "Together these used 22 vCPU-minutes."]}}